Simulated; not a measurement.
{"material": "amorphous La₅₀Nb₁₉Si₁₇Bi₁₄ oxide", "nominal_atomic_percent": {"Bi": 5.05, "La": 18.02, "Nb": 6.85, "O": 63.96, "Si": 6.13}, "how_its_cells_were_made": "The learned potential PET-MAD-S 1.6 cooled 6 melts of about 100 atoms (starting temperature 3400 to 4300 K) at 75 to 94 K/ps, with its pressure corrected to DFT's, to 45% of their starting temperature, and then to 300 K in a few ps. VASP, in r²SCAN+rVV10 without spin, then relaxed each glass's atoms and volume at 0 K. Springs kept the hot anions from pairing. So fast a quench leaves more disorder than a real glass has, and the composition may really crystallise or unmix.", "cell": "Number 6 of 6. One cell's values scatter about the glass's.", "atoms_in_the_cell": {"Bi": 5, "La": 19, "Nb": 6, "O": 65, "Si": 7}, "structure": {"method": "A learned potential's quench, last relaxed in r²SCAN+rVV10 by our DFT code.", "cubic_cell_side_angstrom": 11.562, "positions_angstrom": {"Bi": [[10.65, 2.47, 7.36], [1.35, 4.58, 5.08], [2.73, 1.29, 4.5], [7.07, 3.51, 8.78], [1.13, 0.92, 9.67]], "La": [[8.65, 6.81, 10.03], [11.48, 9.45, 8.64], [0.85, 6.43, 10.31], [9.03, 0.95, 10.84], [4.92, 0.76, 11.22], [8.27, 10.81, 2.87], [5.57, 9.71, 5.47], [10.54, 2.03, 2.95], [2.61, 3.35, 1.38], [10.98, 9.53, 0.88], [7.79, 0.81, 6.47], [6.68, 3.88, 0.73], [10.17, 5.71, 2.04], [8.12, 4.49, 5.16], [3.91, 8.82, 9.48], [3.66, 9.13, 2.05], [4.8, 5.79, 3.75], [3.69, 5.69, 7.76], [2.07, 8.3, 5.66]], "Nb": [[6.41, 2.01, 3.51], [7.29, 7.5, 1.95], [3.86, 0.05, 7.72], [3.9, 6.27, 0.32], [9.09, 8.78, 6.29], [0.0, 11.3, 5.42]], "O": [[9.98, 4.6, 6.94], [6.48, 9.43, 2.05], [4.88, 10.97, 9.23], [8.28, 10.22, 5.35], [8.13, 1.67, 2.96], [2.11, 10.7, 8.9], [9.49, 2.18, 5.64], [1.36, 1.24, 2.43], [6.57, 4.01, 3.3], [9.85, 0.05, 1.33], [4.17, 8.41, 4.31], [4.57, 6.31, 10.17], [5.49, 2.03, 1.84], [9.03, 9.23, 8.03], [2.31, 5.24, 0.1], [10.61, 6.78, 8.41], [2.91, 7.91, 11.52], [10.84, 8.24, 10.56], [0.5, 6.27, 6.28], [1.32, 8.31, 3.48], [7.52, 6.3, 8.06], [9.78, 4.22, 3.61], [11.09, 0.13, 7.23], [9.02, 8.41, 2.2], [5.35, 7.21, 1.49], [10.92, 2.55, 10.35], [3.53, 1.58, 9.16], [8.91, 1.76, 8.4], [8.02, 6.05, 0.99], [9.18, 3.06, 0.67], [0.4, 7.14, 1.32], [4.91, 3.78, 8.55], [7.51, 4.79, 10.29], [1.67, 10.62, 5.02], [7.14, 6.73, 3.6], [4.55, 4.79, 1.49], [9.53, 6.9, 5.9], [5.14, 7.63, 7.66], [0.06, 3.6, 1.24], [2.09, 7.56, 8.51], [2.98, 5.86, 5.45], [0.76, 5.64, 3.35], [11.11, 11.1, 10.31], [4.14, 3.14, 11.03], [2.21, 1.04, 11.56], [10.44, 5.17, 11.08], [6.82, 2.12, 10.4], [2.91, 3.43, 3.86], [6.71, 2.53, 5.41], [2.42, 4.12, 9.06], [1.52, 10.29, 1.25], [3.62, 9.91, 6.87], [4.94, 9.78, 0.0], [7.17, 8.08, 6.15], [11.0, 9.3, 6.08], [2.94, 6.68, 2.32], [6.22, 0.14, 4.06], [5.51, 0.2, 6.8], [2.9, 1.33, 6.65], [0.63, 1.57, 5.0], [10.38, 11.3, 4.01], [7.18, 11.17, 0.22], [7.35, 8.48, 11.35], [5.9, 5.68, 6.07], [3.64, 11.56, 1.89]], "Si": [[3.68, 3.18, 9.48], [10.58, 6.12, 6.94], [6.51, 9.71, 0.38], [1.38, 6.96, 2.6], [6.46, 6.89, 7.02], [2.1, 0.21, 1.42], [10.57, 3.59, 11.53]]}}, "density": {"method": "The volume that VASP's r²SCAN+rVV10 gave after the learned potential's quench.", "known_error": "It was 4% from the measured density (root mean square) in 45 oxide glasses and dense films.", "g_per_cm3": 5.89}, "thermal_conductivity": {"method": "Calculated by the harmonic theory of Allen and Feldman, in r²SCAN+rVV10 without spin, by our plane-wave PAW DFT code. That relaxed the cell's atoms again at its volume, to 0.003 eV/Å, and found its force constants by perturbation theory, at 500 eV and Γ. They were interpolated to 4×4×4 wavevectors, with the long-ranged forces of the Born charges. A mode's diffusivity sums its couplings to the others by the heat flux, and we gave that sum's delta function a Gaussian's standard deviation of 0.92 meV, which is four spacings of the lower half of the modes. The modes have Bose–Einstein statistics, and the structure is frozen at every temperature. Anharmonicity, the long free paths of sound waves, any electrons' heat and a film's interfaces are left out.", "known_error": "It usually reads low, and it failed its check on films. For about 55 bulk oxide glasses at room temperature, it gave a median 0.8 of the measured value, and 0.65 to 1.1 for eight in ten. About a quarter of those were measured as diffusivities, which we multiplied by our own heat capacities. For 19 oxide and nitride films the median was 0.8 too, but that range was 0.5 to 1.6, and it predicted the changes between one laboratory's films no better than assuming none. In–Zn and In–Ga–Zn oxides read 0.45 to 0.75, and no oxide of Hf or Zr could be checked. Other temperatures are nearly unchecked, and the cold values can be much lower still, as Si₃N₄'s was at 100 K.", "at_300_k_w_per_m_k": 0.624, "along_x_y_and_z_at_300_k_w_per_m_k": [0.612, 0.665, 0.595], "by_temperature_w_per_m_k": {"100 K": 0.353, "150 K": 0.464, "200 K": 0.539, "250 K": 0.589, "300 K": 0.624, "400 K": 0.666, "500 K": 0.689, "600 K": 0.703}}, "dielectric_response": {"method": "Perturbation theory in r²SCAN+rVV10 by our DFT code, on a shifted 2×2×2 mesh, with the ions' part from the harmonic modes at Γ. One soft mode can dominate that part in a cell.", "known_error": "These weren't themselves checked against measurements. In 356 oxide cells both constants were a median 2% above those of a method in VASP, whose static constant erred by about 25% against measured oxides. That one was 1.6 to 1.8 times too high for five of nine films with much La or Zr, and only 0.4 to 0.6 of the four highest measured constants, those of Nb₂O₅, SrTa₂O₆, LaLuO₃ and a bismuth borate.", "electronic_dielectric_constant": 4.09, "static_dielectric_constant": 20.0, "mean_born_charges_e": {"Bi": 3.74, "La": 4.2, "Nb": 5.35, "O": -2.36, "Si": 3.26}}, "run_times": ["r²SCAN+rVV10 relaxation, perturbation theory with a field and Allen–Feldman sums in our DFT code (102 atoms): 735 s on 16 vCPUs (AMD EPYC)."]}